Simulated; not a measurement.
{"formula": "CaNiAl3", "space_group": "P2_1/m", "property": "Bader charges", "method": {"name": "r²SCAN, with Bader's analysis of the density", "program": "our DFT code", "known_error": "In our tests on over 100 crystals, our DFT code's and VASP's mean charges of an element differed by 0.01 e in the median, and by about 0.3 e at most, in perchlorates, where our DFT code's match a calculation with all the electrons."}, "notes": ["Sites are numbered by element in the order of the structure's list, and are given only where an element's atoms differ by 0.05 e or more.", "A Bader charge is not an oxidation state: in a salt it's usually smaller, and in an alloy it also counts how the atoms share the space.", "Our own script averages the atoms' charges, and gives any maximum of the density on a bond between two like atoms of a non-metal or metalloid to those atoms.", "Electrons between the atoms, as in an electride, count as an atom's unless the density has a maximum there."], "structure": {"cell": {"a": 6.721, "b": 4.026, "c": 6.918, "beta": 106.73}, "sites": [["Ca", "2e", 0.1916, 0.25, 0.1734], ["Ni", "2e", 0.4603, 0.25, 0.7361], ["Al", "2e", 0.0955, 0.25, 0.6406], ["Al", "2e", 0.6416, 0.25, 0.0967], ["Al", "2e", 0.6456, 0.25, 0.4786]], "relaxed_in": "r²SCAN", "starting_structure": "a calculated one from the Alexandria database"}, "values": {"mean_charges_e": {"Ca": 1.29, "Ni": -3.35, "Al": 0.69}, "charges_of_unlike_sites_e": {"Al1": 0.08, "Al2": 0.86, "Al3": 1.13}, "mean_basin_volumes_Å3": {"Ca": 14.4, "Ni": 28.2, "Al": 15.7}}, "ground_state": {"method": "r²SCAN", "program": "our DFT code", "energy_above_hull_meV_per_atom": 38, "magnetic_order": "none"}, "notes_on_the_results": {"notes": ["The remaining notes are on the crystal's structure and ground state.", "Another structure of this formula, one from Alexandria in space group Pnma, lies 22 meV per atom below the crystal."]}, "run_times": {"this_property": ["Our DFT code, r²SCAN single point with Bader charges (10 atoms, 490 k-points): 14 s on 16 vCPUs (Intel Xeon)."]}}